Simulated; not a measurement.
{"formula": "RuOF2", "space_group": "Pca2_1", "property": "altermagnetism and spin splitting", "method": {"name": "r²SCAN+rVV10", "program": "dft", "known_error": "Its classing of a given order agreed with a second analysis for all 137 antiferromagnets in our tests, and r²SCAN overstated the largest splitting by 40% in the one metal that we set against photoemission (Yang et al., arXiv:2405.12575)."}, "notes": ["These values belong to the calculated collinear order, which may well not be the real one, and another order would have others.", "In the calculated order, spins are opposed in half of the Ru–Ru pairs at 3.40 Å and in all at 3.42 Å. The real crystal's pattern can be another.", "The remaining notes are on the crystal's structure and ground state.", "Without a U, the gap in r²SCAN+rVV10 of a compound with moments on an open d shell can be several times too narrow.", "r²SCAN+rVV10 can choose the wrong magnetic order, or give one to a crystal that really has none."], "caution": "The crystal's structure or ground state is in some doubt; see the notes after the results.", "values": {"is_altermagnet": true, "largest_spin_moment_within_a_sphere_μB": 0.92, "wave_type": "d", "mean_splitting_in_the_top_1_eV_of_filled_states_eV": 0.008, "mean_splitting_in_the_bottom_1_eV_of_empty_states_eV": 0.005, "largest_splitting_in_those_filled_states_eV": 0.053, "is_clearly_below_other_sorts_of_order": false, "best_other_order_less_best_altermagnet_meV_per_magnetic_atom": -0.1}, "structure": {"cell": {"a": 4.938, "b": 7.388, "c": 4.926}, "sites": [["Ru", "4a", 0.0093, 0.1585, 0], ["O", "4a", 0.1549, 0.0672, 0.3519], ["F", "4a", 0.1409, 0.3797, 0.1014], ["F", "4a", 0.157, 0.7457, 0.1562]], "relaxed_in": "r²SCAN+rVV10", "starting_structure": "a calculated one from the Open Quantum Materials Database"}, "ground_state": {"method": "r²SCAN+rVV10", "program": "dft", "energy_above_hull_meV_per_atom": 51, "magnetic_order": "antiferromagnetic"}, "notes_on_the_results": {"notes": ["It is an altermagnet, of d-wave type. No translation or inversion takes one spin's atoms to the other's, but a glide reflection does. So the two spins' bands are split, with a sign that changes across two surfaces through Γ. Of the orders that were searched, the best that isn't an altermagnet lies within 1 meV per Ru of it, which is too close to rank. That compares the best order of each sort on the structure and k-points of the search's rougher runs, and so leaves out what each gains by relaxing. The two oppose about the same shares of the near pairs of spins, so a list of orders by those shares may show them as one. An order that alternates from cell to cell is no altermagnet. For each of the 7 distinct ways to double the cell, the one that is most like this order was also run, with no atom moved from this order's own relaxed structure. The lowest of those, which alternates across the (010) planes, lies within 1 meV per Ru of it, which is too close to rank. The energy that is given for the best other order counts the lowest of the doubled cells too.", "The splittings leave out spin–orbit coupling, and are between each band and the same band of the other spin at its k-point. A mean splitting is over a mesh of 1,009 k-points that is skewed to keep off the planes where symmetry allows no splitting. The largest splitting found in the top 1 eV of the filled states is 0.053 eV, between −1.04 and −0.99 eV from the valence top, at a point near k = (0.18, 0.25, 0.41). Bands are paired in order of energy, which understates a splitting where they cross. Here k is in the reciprocal axes of the conventional cell.", "The remaining notes are on the crystal's structure and ground state.", "Another structure of this formula, one from OQMD in space group Immm, lies 20 meV per atom below the crystal.", "The ground state leaves out spin–orbit coupling, which is strong on Ru, and can change or remove the moments, and with them the order and any gap."]}, "run_times": {"this_property": ["r²SCAN+rVV10 single point with band energies (16 atoms, 216 k-points, bands at 504 k-points, spin-polarised): 66 s on 16 vCPUs (AMD EPYC).", "r²SCAN+rVV10 single point, 8 runs (spin-polarised): from 13 s to 47 s (both of those: 32 atoms, 64 k-points) on 16 vCPUs, summing to 3.6 min.", "Together these used 75 vCPU-minutes."]}}